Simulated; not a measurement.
{"formula": "Ba2FeTeO6", "space_group": "C2/m", "property": "lattice thermal conductivity", "of": {"temperature_K": 300}, "method": {"name": "harmonic phonons by finite displacements in r²SCAN+U", "program": "Our DFT code for the forces and phonopy 4.13 for the interpolation, with our own scripts for the force constants and sums", "known_error": "In our tests of r²SCAN, 11 of 136 crystals with a measured structure had an imaginary mode, and in 7 crystals whose lowest mode was at 20i to 73i cm⁻¹, VASP's lay within 9 cm⁻¹ of it."}, "notes": ["Its magnetic state has less symmetry than its space group, as has any distortion that comes with it, which can split modes, and where it makes two kinds of one named point, the softer is listed.", "Wavevectors q are in the reciprocal axes of the conventional cell.", "The values leave out spin–orbit coupling.", "The remaining notes are on the crystal's structure and ground state.", "In our tests on oxides, the gap in r²SCAN with a U missed measured ones by 0.5 eV on average, and was about as often too wide as too narrow.", "r²SCAN+U can choose the wrong magnetic order, or give one to a crystal that really has none.", "With a U, an order of the d orbitals can distort a crystal far more than it really does."], "caution": "Some of these results are doubtful; see the notes after them.", "structure": {"cell": {"a": 10.162, "b": 5.891, "c": 10.12, "beta": 108.84}, "sites": [["Ba", "4i", 0.1277, 0, 0.386], ["Ba", "4i", 0.2867, 0, 0.8457], ["Fe", "4i", 0.4003, 0, 0.2103], ["Te", "2a", 0, 0, 0], ["Te", "2d", 0, 0.5, 0.5], ["O", "4i", 0.1833, 0, 0.1348], ["O", "4i", 0.3867, 0, 0.6218], ["O", "8j", 0.0557, 0.2316, 0.893], ["O", "8j", 0.1158, 0.2713, 0.6197]], "relaxed_in": "r²SCAN+U (U = 2.5 eV on Fe)", "starting_structure": "a calculated one from the Alexandria database"}, "values": {"conductivity_W_per_m_K": null}, "ground_state": {"method": "r²SCAN+U", "program": "our DFT code", "energy_above_hull_meV_per_atom": 37, "magnetic_order": "antiferromagnetic"}, "notes_on_the_results": {"notes": ["No conductivity was calculated, since the Boltzmann equation needs every phonon to be real.", "There are imaginary modes at 6 of the 8 wavevectors that were calculated. The lowest calculated mode is 97i cm⁻¹ at q = (0, 0, 1/2). It has 72% of its kinetic energy on O and 10% on Te. O moves furthest. So the crystal would distort at 0 K, unless zero-point motion prevents it. Heat can make such a structure stable, which harmonic phonons can't show.", "Its d or f orbitals are ordered, and how its modes split depends on which of their states the search found.", "The remaining notes are on the crystal's structure and ground state.", "The crystal's relaxation began in space group R-3m with 20 atoms in the primitive cell, and didn't keep that symmetry."]}, "run_times": {"this_property": ["Our DFT code, r²SCAN+U single point, 286 runs (spin-polarised): from 40 s (40 atoms, 48 k-points) to 3.8 min (80 atoms, 24 k-points) on 16 vCPUs, summing to 9.3 h.", "Our DFT code, PBEsol+U single point, 3 runs (40 atoms, spin-polarised): from 17 s (16 k-points) to 51 s (84 k-points) on 16 vCPUs (AMD EPYC), summing to 90 s.", "Our DFT code, PBEsol+U search for the lowest filling of the orbitals (40 atoms, 6 k-points, spin-polarised, light settings): 2.0 min on 4 vCPUs (AMD EPYC).", "Our DFT code, PBEsol+U relaxation (40 atoms, 16 k-points, spin-polarised, 8 steps): 53 s on 16 vCPUs (AMD EPYC).", "Our DFT code, PBEsol+U single point with band energies, 2 runs (40 atoms, 84 k-points, spin-polarised): 27 s (bands at 14 k-points) and 70 s (bands at 75 k-points) on 16 vCPUs (AMD EPYC).", "Our DFT code, PBEsol+U DFPT permittivity and Born charges with their ground state (40 atoms, 36 k-points, 96-point k-mesh for the field's response in a reduced basis, spin-polarised): 19 min on 32 vCPUs (AMD EPYC).", "phonopy, phonon spectrum and thermal properties from given force constants (20 atoms): 9 s on 4 vCPUs (AMD EPYC).", "phonopy, phonon density of states from given force constants (20 atoms): 4 s on 4 vCPUs (AMD EPYC).", "Together these used 160 vCPU-hours."]}}